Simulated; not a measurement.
{"material": "amorphous SiO₂/largely crystalline HfO₂ with an oxide layer of 50% Ba and 50% Nd", "family": "dipole layers between amorphous silica and largely crystalline hafnia", "design": {"dopant": "Ba", "codopant": "Nd", "share": 50}, "added_cations_1e14_per_cm2": {"Ba": 3.63, "Nd": 3.63}, "method": "Learned potentials made this structure. NEP89 quenched the two films, and PET-MAD relaxed them, and then, with every mass set to 25 u, melted the middle of the stack at 5000 K, held it at 3200 K for 4.5 ps, cooled it to 1400 K in 9 ps and then to 100 K, and relaxed it. r²SCAN in our DFT code at 500 eV (PAW, Γ point, dipole correction) then relaxed it for up to 12 steps, towards 0.12 eV/Å. Atoms tagged 0 stayed where the potentials put them, and those tagged 2 moved as one body. The undoped stacks' and crystalline oxides' values were calculated beforehand in our DFT code, with the same PAW files. A threshold shift is the vacuum step of a blank, which is the same stack with a layer of HfO₂, less this stack's. The learned potential is poor for open 4f shells, so it melted La in place of Nd, and only the DFT relaxation tells the two apart. There Nd is trivalent, with its 4f electrons held in the core, so their levels are left out of the gap.", "check_against_measurements": "This method missed its check: for six elements, differences between mean shifts were 0.32 V off, where 0.25 was allowed and predicting no change gives 0.44. That supports a large change's direction, and not its size. The other quantities are unchecked. No measured shift was compared for Ba. No measured shift was compared for Nd.", "limits": "There is no silicon channel, gate metal or fixed charge, and the layer was put at the interface by hand. The potentials have no explicit long-range electrostatics. PET-MAD's energies favour large dipoles more than r²SCAN's do, so it probably exaggerates differences between layers. The slab's free faces can set its gap. The melt's height is fixed by an assumed volume for each oxide, which the added thickness mostly repeats.", "note": "This is one small glass. Its step scatters from glass to glass by 0.6 to 1.2 V, depending on the layer, so only the mean of many is a prediction. A state's shares are as our DFT code divides it among the atoms, and another division would give other shares.", "caution": "Some of these results are doubtful; see the notes after them.", "zero_of_the_shifts": "The blank only adds HfO₂ to HfO₂, which should shift nothing, yet its vacuum step lies 0.26 ± 0.05 V from that of the stack with no layer, for an unknown cause. So the zero of these shifts is unsure by about that much, and those from the blank were mostly more negative than the measured ones.", "threshold_shift_of_all_cells_V": {"mean": -1.04, "standard_error": 0.076, "cells": 128, "mean_from_the_stack_with_no_layer": -0.775}, "r2SCAN": {"vacuum_step_hafnia_less_silica_eV": -0.465, "slab_gap_eV": 4.037, "highest_filled_state_shares": {"O": 0.94, "Si": 0.04, "Hf": 0.01, "Ba": 0.0, "Nd": 0.01}, "lowest_empty_state_shares": {"O": 0.54, "Si": 0.01, "Hf": 0.42, "Ba": 0.02, "Nd": 0.01}, "threshold_shift_V": -1.921, "largest_force_left_eV_per_angstrom": 0.164, "dopants": {"Ba": {"effective_coordination_number": 5.82, "oxygen_bond_angstrom": 2.748, "share_of_its_oxygens_on_Si": 0.71, "share_of_its_oxygens_on_Hf": 0.57}, "Nd": {"effective_coordination_number": 6.2, "oxygen_bond_angstrom": 2.439, "share_of_its_oxygens_on_Si": 0.47, "share_of_its_oxygens_on_Hf": 0.58}}, "Si_O_Si_bridges": 40, "oxygens_on_one_Si": 16, "O_O_bonds": 0}, "structure_from_the_learned_potentials": {"cell_angstrom": [10.5, 10.5, 30.0], "elements": "O Si Si Si O O O Si O O O Si Si O Si O Si Si Si O Si O O Si O O O Si Si O O O O O Si O O Si O O Si O O O O Si O O Si O O O O Si O Si O O O Si Si O O Si O O O O O O O O Hf O O Hf O O O O Hf O O Hf Hf O Hf O O O Hf O Hf O O O O O Hf O Hf O O O Hf O O Hf O O Hf Hf O O Hf O O O O Hf Hf O O O O Hf O Hf O O Hf O O O Hf O O O Hf O Hf O O Hf Ba Nd O O Ba O O O O Ba O Nd O O Nd Nd O Ba", "tags": "111000111110010001101110010110011100010110000011001010110000011100100001212122111212211222111112212121112212111121222211221111222212112222221121111111111111111111", "positions_angstrom": [[3.744, 1.283, 10.893], [3.645, 2.959, 14.344], [6.678, 7.03, 9.448], [1.159, 3.825, 6.244], [6.919, 7.622, 6.259], [6.469, 1.469, 6.481], [9.934, 4.415, 10.254], [8.611, 5.021, 11.138], [8.275, 9.565, 11.248], [0.142, 9.815, 14.762], [10.043, 7.171, 14.487], [8.874, 3.632, 6.569], [10.361, 4.846, 8.744], [7.895, 0.538, 13.752], [3.841, 4.795, 6.047], [1.033, 4.197, 7.83], [7.846, 0.888, 7.158], [8.196, 0.408, 10.268], [3.311, 10.289, 10.444], [4.77, 3.497, 5.648], [9.537, 5.732, 13.86], [9.8, 0.853, 10.264], [2.035, 7.892, 15.003], [8.081, 8.376, 7.143], [1.217, 0.791, 8.48], [9.286, 6.043, 12.247], [1.856, 8.238, 7.661], [6.958, 7.05, 17.173], [0.516, 10.457, 9.639], [8.982, 2.022, 6.862], [10.392, 9.069, 9.113], [2.284, 2.029, 14.454], [5.874, 7.704, 10.65], [8.262, 4.938, 14.484], [2.26, 1.358, 7.378], [3.602, 4.779, 7.646], [3.718, 9.927, 8.871], [7.341, 10.305, 12.432], [2.317, 4.683, 5.455], [8.02, 3.763, 11.925], [3.502, 2.848, 11.356], [7.567, 8.204, 8.702], [1.594, 2.268, 6.229], [10.159, 4.002, 5.617], [4.715, 6.122, 5.726], [6.066, 3.047, 6.531], [4.543, 7.103, 12.907], [3.883, 9.161, 11.416], [0.318, 7.854, 8.137], [0.245, 6.421, 8.91], [1.681, 10.193, 10.719], [8.157, 9.908, 6.602], [9.947, 6.964, 18.899], [4.162, 3.597, 8.589], [7.146, 1.108, 11.334], [5.12, 8.24, 11.993], [7.372, 3.883, 6.007], [3.384, 2.216, 8.19], [7.768, 0.681, 8.744], [3.17, 9.232, 7.494], [5.41, 7.195, 6.736], [4.157, 3.807, 10.181], [7.63, 5.857, 10.094], [0.477, 8.293, 15.256], [5.585, 6.609, 8.25], [2.811, 0.039, 6.601], [2.021, 3.336, 11.583], [9.612, 7.793, 7.016], [8.996, 4.578, 7.892], [4.389, 8.449, 6.804], [5.712, 3.369, 8.103], [6.099, 9.338, 12.745], [4.254, 0.048, 24.116], [7.179, 3.852, 18.881], [5.726, 0.05, 22.731], [3.096, 0.196, 20.39], [2.961, 8.806, 24.489], [8.246, 7.048, 22.537], [7.215, 0.007, 18.746], [7.026, 8.819, 20.853], [0.983, 3.43, 15.553], [8.249, 3.549, 22.538], [9.626, 5.222, 20.621], [4.254, 3.549, 24.119], [6.838, 5.302, 23.023], [4.452, 10.09, 19.023], [0.571, 5.212, 19.059], [5.721, 7.05, 22.729], [0.155, 1.798, 24.539], [0.154, 8.8, 24.542], [0.588, 1.814, 19.028], [7.098, 5.372, 20.921], [8.466, 3.488, 20.434], [1.848, 3.513, 18.959], [1.784, 5.306, 20.84], [3.0, 0.05, 22.531], [5.402, 8.798, 24.544], [9.633, 8.84, 20.525], [9.506, 3.549, 24.12], [1.832, 0.054, 18.818], [1.587, 5.303, 23.017], [0.588, 4.854, 16.918], [4.306, 3.09, 12.796], [1.953, 6.889, 18.758], [1.591, 1.801, 23.016], [0.47, 7.052, 22.726], [4.509, 3.912, 18.702], [6.841, 1.799, 23.024], [1.81, 1.772, 20.843], [7.467, 2.31, 16.394], [5.994, 8.903, 19.06], [8.604, 7.009, 20.451], [5.726, 3.55, 22.732], [7.153, 1.814, 20.815], [1.59, 8.802, 23.015], [0.475, 0.051, 22.726], [0.152, 5.3, 24.542], [5.399, 5.3, 24.545], [8.316, 6.766, 16.478], [3.27, 3.532, 20.375], [9.504, 7.05, 24.119], [8.252, 0.043, 22.539], [4.329, 5.263, 20.809], [9.768, 3.504, 18.759], [0.802, 1.835, 16.939], [8.475, 0.117, 20.351], [2.998, 3.552, 22.535], [9.508, 0.047, 24.118], [8.212, 5.302, 24.493], [8.215, 1.802, 24.494], [0.492, 8.765, 18.918], [2.958, 5.305, 24.488], [9.667, 1.773, 20.562], [4.318, 1.825, 20.331], [6.839, 8.8, 23.022], [2.994, 7.059, 22.533], [0.473, 3.552, 22.727], [2.962, 1.802, 24.488], [4.251, 7.051, 24.117], [5.402, 1.799, 24.545], [3.061, 6.905, 20.443], [2.076, 8.764, 20.759], [8.212, 8.799, 24.495], [5.761, 5.373, 19.34], [3.391, 6.283, 16.572], [8.494, 4.424, 16.816], [5.972, 5.741, 17.18], [0.356, 4.747, 13.963], [2.265, 6.191, 12.707], [4.685, 7.263, 19.306], [6.13, 8.434, 17.058], [7.248, 7.05, 18.88], [0.399, 8.592, 16.911], [10.49, 2.292, 12.435], [9.82, 0.072, 18.639], [5.854, 1.965, 18.391], [2.964, 4.353, 14.9], [9.767, 2.576, 14.978], [9.171, 0.589, 16.114], [7.025, 2.861, 13.955], [4.892, 2.407, 15.185], [2.552, 10.498, 16.084]]}, "structure_after_r2SCAN": {"cell_angstrom": [10.5, 10.5, 30.0], "elements": "O Si Si Si O O O Si O O O Si Si O Si O Si Si Si O Si O O Si O O O Si Si O O O O O Si O O Si O O Si O O O O Si O O Si O O O O Si O Si O O O Si Si O O Si O O O O O O O O Hf O O Hf O O O O Hf O O Hf Hf O Hf O O O Hf O Hf O O O O O Hf O Hf O O O Hf O O Hf O O Hf Hf O O Hf O O O O Hf Hf O O O O Hf O Hf O O Hf O O O Hf O O O Hf O Hf O O Hf Ba Nd O O Ba O O O O Ba O Nd O O Nd Nd O Ba", "tags": "111000111110010001101110010110011100010110000011001010110000011100100001212122111212211222111112212121112212111121222211221111222212112222221121111111111111111111", "positions_angstrom": [[3.756, 1.284, 10.922], [3.54, 3.078, 14.266], [6.668, 7.025, 9.433], [1.159, 3.825, 6.244], [6.919, 7.622, 6.259], [6.469, 1.469, 6.481], [9.971, 4.381, 10.225], [8.583, 5.018, 10.973], [8.233, 9.616, 11.279], [-0.048, 10.184, 14.15], [9.98, 7.486, 13.992], [8.874, 3.632, 6.569], [10.361, 4.846, 8.744], [7.7, 0.69, 13.693], [3.841, 4.795, 6.047], [1.033, 4.197, 7.83], [7.846, 0.888, 7.158], [8.163, 0.428, 10.27], [3.312, 10.298, 10.443], [4.77, 3.497, 5.648], [9.45, 5.998, 13.529], [9.772, 0.848, 10.228], [1.903, 8.308, 14.512], [8.081, 8.376, 7.143], [1.217, 0.791, 8.48], [9.178, 6.203, 11.915], [1.856, 8.238, 7.661], [6.89, 7.377, 16.563], [0.501, 10.462, 9.633], [8.982, 2.022, 6.862], [10.392, 9.069, 9.113], [2.151, 2.221, 14.14], [5.89, 7.635, 10.693], [8.161, 5.195, 14.105], [2.26, 1.358, 7.378], [3.602, 4.779, 7.646], [3.718, 9.927, 8.871], [7.236, 10.362, 12.404], [2.317, 4.683, 5.455], [8.018, 3.742, 11.722], [3.572, 2.876, 11.355], [7.567, 8.204, 8.702], [1.594, 2.268, 6.229], [10.159, 4.002, 5.617], [4.715, 6.122, 5.726], [6.066, 3.047, 6.531], [4.481, 7.12, 12.951], [3.858, 9.111, 11.362], [0.318, 7.854, 8.137], [0.245, 6.421, 8.91], [1.676, 10.226, 10.713], [8.157, 9.908, 6.602], [9.817, 7.334, 18.338], [4.162, 3.597, 8.589], [7.04, 1.125, 11.26], [5.092, 8.216, 12.0], [7.372, 3.883, 6.007], [3.384, 2.216, 8.19], [7.768, 0.681, 8.744], [3.17, 9.232, 7.494], [5.41, 7.195, 6.736], [4.253, 3.798, 10.174], [7.585, 5.774, 9.909], [0.336, 8.702, 14.724], [5.585, 6.609, 8.25], [2.811, 0.039, 6.601], [2.117, 3.451, 11.522], [9.612, 7.793, 7.016], [8.996, 4.578, 7.892], [4.389, 8.449, 6.804], [5.712, 3.369, 8.103], [6.026, 9.36, 12.723], [4.125, 0.399, 23.507], [6.992, 4.165, 18.301], [5.597, 0.4, 22.122], [2.989, 0.546, 19.776], [2.832, 9.157, 23.879], [8.117, 7.399, 21.928], [7.019, 0.413, 18.09], [6.839, 9.211, 20.211], [0.842, 3.725, 15.204], [8.12, 3.9, 21.929], [9.473, 5.567, 20.019], [4.125, 3.9, 23.51], [6.709, 5.653, 22.413], [4.245, 10.392, 18.3], [0.429, 5.575, 18.502], [5.592, 7.401, 22.12], [0.026, 2.149, 23.93], [0.025, 9.151, 23.932], [0.427, 2.161, 18.544], [6.958, 5.732, 20.311], [8.289, 3.81, 19.849], [1.683, 3.857, 18.371], [1.66, 5.662, 20.238], [2.872, 0.401, 21.921], [5.273, 9.149, 23.935], [9.464, 9.198, 19.962], [9.377, 3.9, 23.51], [1.655, 0.399, 18.292], [1.458, 5.654, 22.408], [0.302, 5.192, 16.416], [4.407, 3.086, 12.8], [1.829, 7.223, 18.137], [1.462, 2.152, 22.406], [0.341, 7.403, 22.117], [4.334, 4.32, 18.056], [6.712, 2.15, 22.415], [1.708, 2.123, 20.26], [7.348, 2.664, 15.919], [5.852, 9.284, 18.378], [8.456, 7.355, 19.854], [5.597, 3.901, 22.123], [7.008, 2.151, 20.265], [1.461, 9.152, 22.405], [0.346, 0.402, 22.116], [0.023, 5.651, 23.932], [5.27, 5.651, 23.936], [8.283, 7.118, 15.94], [3.149, 3.881, 19.741], [9.375, 7.401, 23.509], [8.123, 0.394, 21.929], [4.202, 5.612, 20.205], [9.602, 3.812, 18.22], [0.642, 2.104, 16.478], [8.261, 0.482, 19.758], [2.87, 3.902, 21.926], [9.38, 0.398, 23.509], [8.083, 5.653, 23.883], [8.086, 2.152, 23.884], [0.335, 9.126, 18.41], [2.83, 5.656, 23.879], [9.511, 2.105, 20.042], [4.177, 2.164, 19.597], [6.71, 9.15, 22.413], [2.865, 7.41, 21.923], [0.344, 3.903, 22.117], [2.833, 2.153, 23.878], [4.122, 7.402, 23.508], [5.273, 2.15, 23.935], [2.936, 7.251, 19.82], [1.928, 9.096, 20.15], [8.083, 9.15, 23.886], [5.624, 5.723, 18.739], [3.469, 6.744, 15.933], [8.351, 4.755, 16.391], [5.958, 6.026, 16.566], [0.283, 5.024, 13.612], [2.117, 6.356, 12.374], [4.556, 7.612, 18.675], [5.986, 8.712, 16.401], [7.114, 7.422, 18.271], [0.202, 9.073, 16.36], [10.604, 2.238, 12.297], [9.642, 0.427, 18.113], [5.633, 2.374, 17.556], [2.894, 4.526, 14.672], [9.616, 2.863, 14.568], [9.137, 0.874, 15.748], [7.038, 3.031, 13.661], [4.554, 2.412, 15.329], [2.544, 10.732, 15.761]]}, "notes_on_the_results": {"known_limit": "Where our DFT code holds a lanthanide's 4f shell in the core, it uses pslibrary's PAW files with an added f projector. That projector was set by agreement with VASP, so a repeat in VASP isn't wholly independent. "}, "run_times": ["melt and quench of 2 cells with the learned potential PET-MAD, 64 runs (162 atoms): 2,136 to 4,537 s each on 4 vCPUs (AMD EPYC, Intel Xeon).", "r²SCAN relaxation in our DFT code, 128 runs (162 atoms): 134 to 1,223 s each on 16 vCPUs (AMD EPYC, Intel Xeon).", "HSE06 single point in our DFT code, 4 runs (162 atoms): 414 to 756 s each on 16 vCPUs (AMD EPYC, Intel Xeon)."]}